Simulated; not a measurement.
{"formula": "Ni8GeAs2", "space_group": "C2/m", "property": "plasma frequency and Fermi velocity", "method": {"name": "r²SCAN", "program": "The DFT code and BoltzTraP2 26.3.1", "known_error": "In our tests on 28 metals, its plasma frequencies missed the measured ones by 13% in the median and were mostly too high, most of all in the magnets Fe and FeSn, at 1.7 and 2.6 times the measured."}, "notes": ["BoltzTraP2 interpolated the bands from 1334 irreducible k-points. The sums over the Fermi surface are at 300 K, without spin–orbit coupling. The plasma frequency is Drude's, unscreened. All electrons are taken to have one mean free path λ, which isn't calculated. Correlations that make electrons heavier are left out."], "structure": {"cell": {"a": 13.054, "b": 3.701, "c": 5.728, "beta": 112.93}, "sites": [["Ni", "4i", 0.0891, 0, 0.4553], ["Ni", "4i", 0.1724, 0, 0.9344], ["Ni", "4i", 0.3288, 0, 0.7464], ["Ni", "4i", 0.469, 0, 0.2347], ["Ge", "2a", 0, 0, 0], ["As", "4i", 0.3123, 0, 0.3265]], "relaxed_in": "r²SCAN", "starting_structure": "a calculated one from the Alexandria database"}, "values": {"plasma_frequency_eV": 3.62, "rms_fermi_velocity_1e5_m_per_s": 3.2, "resistivity_times_mean_free_path_1e-16_ohm_m2": 12.7, "lowest_plasma_frequency_eV": 3.0, "highest_plasma_frequency_eV": 4.1, "resistivity_times_mean_free_path_along_best_axis_1e-16_ohm_m2": 10.2, "resistivity_times_mean_free_path_along_worst_axis_1e-16_ohm_m2": 16.9}, "ground_state": {"method": "r²SCAN", "program": "dft", "energy_above_hull_meV_per_atom": 39, "magnetic_order": "none"}, "notes_on_the_results": {"notes": ["The plasma frequency is 4.10 eV at 11° from the normal to the ab plane, 3.67 along b and 3.00 at 11° from a, with a root mean square of 3.62. On their own k-mesh, these sums have 0.57 states per eV and atom at the Fermi level.", "The resistivity times λ is 10.2 × 10⁻¹⁶ Ω m² at 11° from the normal to the ab plane, 12.8 along b and 16.9 at 11° from a, with a harmonic mean of 12.7."]}, "run_times": {"this_property": ["r²SCAN single point with band energies, 6 runs (11 atoms, 384 k-points): from 14 s (bands at 180 k-points) to 30 s (bands at 667 k-points) on 16 vCPUs (AMD EPYC), summing to 2.2 min.", "BoltzTraP2, band interpolation and Boltzmann transport, 3 runs (11 atoms, 7 bands): from 4 s (180 irreducible k-points) to 9 s (1,334 irreducible k-points) on 4 vCPUs (Intel Xeon), summing to 18 s.", "Together these used 37 vCPU-minutes."]}}